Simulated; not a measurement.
{"formula": "TlNiVBr6", "space_group": "C2", "property": "magnetic ground state among collinear orders", "method": {"name": "r²SCAN+U+rVV10 (U = 2.4 eV on Ni and 1 eV on V)", "program": "dft", "known_error": "On oxides and halides with a U in our tests, it told rightly whether a magnet has a net moment or is an antiferromagnet in 158 of 184, missed measured ordered moments by 0.3 μB on average, and gave an order to 10 of 11 that really have none. Its competing phases and elements may have used any of our builds. Put on one zero, their energies agreed within 0.13 meV per atom in nine of ten, but about one magnetic run in fifty ended in another state."}, "notes": ["The moments are spins alone, and a site's is that within a sphere whose radius is about 0.4 of its atom's shortest bond.", "A label such as Br3 counts that element's sites, in the structure's order.", "The values with spin–orbit coupling rest on a further run, with no atom moved and the spins started along c. All the others leave it out.", "In our tests on five chlorides and bromides, the gap in r²SCAN with a U was up to 1.5 eV too narrow.", "With a U, an order of the d orbitals can distort a crystal far more than it really does."], "caution": "Some of these results are doubtful; see the notes after them.", "values": {"magnetic_order": "antiferromagnetic", "kind_of_order_is_decided_in_this_method": true, "net_moment_μB_per_formula_unit": 0.0, "site_moments_μB": {"Ni": [1.62, -1.62], "V": [1.85, -1.85], "Br3": [0.07, -0.07], "Br1": [0.06, -0.06], "Br2": [0.05, -0.05]}, "with_spin_orbit": {"sizes_of_spin_moments_μB": {"Ni": 1.62, "V": 1.85}}, "without_it_on_the_same_k_points": {"sizes_of_spin_moments_μB": {"Ni": 1.62, "V": 1.85}}, "list_of_orders": [{"order": "the ground state's order (spins opposed in all of the Ni–V pairs at 3.80 Å, all at 3.84 Å and all of the Ni–Ni pairs at 7.15 Å)", "energy_meV_per_magnetic_atom": -8.5}, {"order": "Ni opposed to V (spins opposed in all of the Ni–V pairs at 3.80 Å, all at 3.84 Å and none of the Ni–Ni pairs at 7.15 Å)", "energy_meV_per_magnetic_atom": -7.5}, {"order": "spins opposed in all of the Ni–V pairs at 3.80 Å, none at 3.84 Å and none of the Ni–Ni pairs at 7.15 Å", "energy_meV_per_magnetic_atom": -7.3}, {"order": "parallel spins", "energy_meV_per_magnetic_atom": 0}]}, "structure": {"cell": {"a": 6.621, "b": 11.419, "c": 7.147, "beta": 90.71}, "sites": [["Tl", "2a", 0, 0, 0], ["Ni", "2b", 0, 0.6685, 0.5], ["V", "2b", 0, 0.3323, 0.5], ["Br", "4c", 0.1263, 0.5013, 0.7061], ["Br", "4c", 0.1853, 0.8176, 0.7043], ["Br", "4c", 0.1862, 0.1879, 0.7052]], "relaxed_in": "r²SCAN+U+rVV10 (U = 2.4 eV on Ni and 1 eV on V)", "starting_structure": "a calculated one from the Alexandria database"}, "ground_state": {"method": "r²SCAN+U+rVV10", "program": "dft", "energy_above_hull_meV_per_atom": 45}, "notes_on_the_results": {"notes": ["By their coarse meshes of k-points, the list's energies can be several meV off.", "The crystal's relaxation began in space group P312 with 9 atoms in the primitive cell, and didn't keep that symmetry.", "Spins are opposed in all of the Ni–V pairs at 3.80 Å and in all at 3.84 Å.", "This is the lowest state found from 13 collinear starts. The list's distances and energies, per Ni or V atom, are from rougher runs with fewer k-points, on the structure relaxed from parallel spins. With the two compared states relaxed and with the full k-points, this state lies 8.5 meV per Ni or V atom below parallel spins. The list leaves out further states, from −7.2 up.", "The electrons with a U may settle in several states, and this is the lowest that a search found in this cell. The orbitals with a U have less symmetry than the starting structure, and the atoms were free to follow. A run that starts from free atoms' orbitals, with high parallel spins, ends instead in a metal. That lies 36 meV per atom above the lowest state that a search of the orbitals finds, with both on a starting guess that a learned potential had relaxed and DFT hadn't."]}}